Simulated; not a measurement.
{"formula": "CuC4NH3I", "space_group": "P-1", "property": "effective masses", "method": {"name": "r²SCAN+rVV10 without spin–orbit coupling or phonons, as the bare bands' conductivity masses, averaged over each edge's carriers at 300 K", "program": "The DFT code and BoltzTraP2 26.3.1"}, "notes": ["A carrier's mass is the harmonic mean over directions.", "The distance to the next band is the least at one k-point, among the states within 0.1 eV of the edge.", "Spin–orbit coupling on its heavy atoms can change the masses markedly.", "Coordinates of k are in the reciprocal axes of the conventional cell.", "The remaining notes are on the crystal's structure and ground state.", "r²SCAN binds monovalent Cu in halides too weakly against divalent Cu and the metal, by 0.3 to 0.5 eV for each Cu atom in our tests against measurement. So it makes the real CuCl, CuBr and CuI unstable, and halides with less Cu too stable.", "r²SCAN+rVV10 puts Cu's and Ag's filled d levels too high, so such a compound's gap is typically 0.6 to 1.1 eV too narrow, and can close."], "caution": "Some of these results are doubtful; see the notes after them.", "structure": {"cell": {"a": 4.227, "b": 7.499, "c": 8.935, "alpha": 112.34, "beta": 94.2, "gamma": 101.77}, "sites": [["Cu", "2i", 0.1807, 0.0901, 0.4297], ["C", "2i", 0.0154, 0.0068, 0.9236], ["C", "2i", 0.2729, 0.1554, 0.9186], ["C", "2i", 0.433, 0.2611, 0.2081], ["C", "2i", 0.479, 0.2835, 0.0617], ["N", "2i", 0.1981, 0.1202, 0.2172], ["H", "2i", 0.3056, 0.164, 0.802], ["H", "2i", 0.3183, 0.5999, 0.9358], ["H", "2i", 0.4005, 0.641, 0.6789], ["I", "2i", 0.2018, 0.7228, 0.3921]], "relaxed_in": "r²SCAN+rVV10", "starting_structure": "a calculated one from the Open Quantum Materials Database"}, "values": {"electron_mass_mₑ": 3.9, "electron_masses_by_direction_mₑ": {"at 5° from [1−1−1]": 1.8, "at 19° from the normal to the bc plane": 7.0, "at 4° from [01−1]": 18}, "electron_mass_within_layers_mₑ": 4.4, "electron_density_of_states_mass_mₑ": 6.0, "effective_density_of_conduction_states_at_300_K_per_cm3": 3.7e+20, "conduction_bottom_at": "near k = (0.06, 0.35, 0.24)", "distance_to_the_next_conduction_band_eV": 0.95, "hole_mass_mₑ": 2.8, "hole_masses_by_direction_mₑ": {"at 7° from [110]": 1.7, "at 14° from a": 2.5, "normal to the ab plane": 17}, "hole_mass_within_layers_mₑ": 3.6, "hole_density_of_states_mass_mₑ": 3.2, "effective_density_of_valence_states_at_300_K_per_cm3": 1.4e+20, "valence_top_at": "zone-boundary point k = (0, 0, 0.5)", "distance_to_the_next_valence_band_eV": 0.15}, "ground_state": {"method": "r²SCAN+rVV10", "program": "dft", "energy_above_hull_meV_per_atom": 197, "magnetic_order": "none"}, "notes_on_the_results": {"notes": ["The gap of these bands, 0.91 eV, is well under HSE06's with spin–orbit coupling, 1.79, so their edges may be other states than the real ones, or have other shapes."], "on_the_method": {"known_error": "We have no test on bands as narrow as its electrons', whose masses depend strongly on the functional, and whose real carriers often hop as small polarons."}}, "run_times": {"this_property": ["r²SCAN+rVV10 single point with band energies, 6 runs (20 atoms, 96 k-points): from 9 s (bands at 7 k-points) to 18 s (bands at 320 k-points) on 16 vCPUs (AMD EPYC), summing to 86 s.", "BoltzTraP2, band interpolation and Boltzmann transport (20 atoms, 5 bands, 384 irreducible k-points): 9 s on 4 vCPUs (AMD EPYC).", "Together these used 24 vCPU-minutes."]}}